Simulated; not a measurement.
{"formula": "CoSeCl", "space_group": "P2_1/m", "property": "refractive index and optical absorption", "method": {"name": "r²SCAN+rVV10 by independent particles, moved to HSE06's gap, without excitons, local fields, phonons or spin–orbit coupling", "program": "dft"}, "notes": ["The onsets share the error of HSE06's gap. In our tests on eight compounds of Cr, Fe, Co or Ni without moments, HSE06's gap was always wider than the measured one, by 0.5 to 2.3 eV, about as much as it lay above plain r²SCAN's.", "Coordinates of k are in the reciprocal axes of the conventional cell."], "caution": "Some of these results are doubtful; see the notes after them.", "values": {"refractive_index_at_long_wavelengths": 2.77, "electronic_permittivity": 7.67, "refractive_index_at_589_nm": 3.1, "refractive_index_at_589_nm_by_polarisation": {"nearly perpendicular to the ab plane": 2.72, "along b": 3.27, "at 6° from a": 3.27}, "birefringence_at_long_wavelengths": 0.435, "birefringence_at_589_nm": 0.555, "abbe_number": null, "onset_of_direct_absorption_at_1_per_μm_eV": 2.67, "onset_above_band_gap_eV": 0.6, "onset_of_direct_absorption_at_10_per_μm_eV": 2.9, "direct_absorption_at_589_nm_per_μm": 0, "efficiency_of_an_ideal_solar_cell_0.5_μm_thick_by_direct_absorption_percent": 7.2}, "structure": {"cell": {"a": 5.987, "b": 3.339, "c": 7.01, "beta": 125.75}, "sites": [["Co", "2e", 0.2503, 0.25, 0.0011], ["Se", "2e", 0.7751, 0.25, 0.7843], ["Cl", "2e", 0.7329, 0.25, 0.2281]], "relaxed_in": "r²SCAN+rVV10", "starting_structure": "a calculated one from the Alexandria database"}, "ground_state": {"method": "r²SCAN+rVV10", "program": "dft", "energy_above_hull_meV_per_atom": 71, "magnetic_order": "none"}, "notes_on_the_results": {"notes": ["The shift to HSE06's gap, of 1.44 eV, is probably set by d or f levels. It would then be false for the other transitions, and this spectrum far from the real one.", "Every transition is moved up by 1.44 eV, which makes the least direct gap 2.47 eV, as in HSE06. The band gap in HSE06 is 2.07 eV, and without phonons nothing is absorbed between the two.", "The transition across r²SCAN+rVV10's least direct gap, at the zone-boundary point k = (0.5, 0, 0), is forbidden or nearly so: its Kane energy 2|p|²/m is under 0.01 eV. The first transition at that point whose mean Kane energy is 1 eV or more lies 1.66 eV higher.", "Some polarisation reaches 1 per μm at 2.62 eV, and at 2.74 eV all of them do, a spread of 0.12 eV. The first polarisation lies at 57° from a and the last along b, 90° apart.", "Up to 9 eV, the mean ε₂, smoothed by 0.1 eV, has peaks of 13 at 4.0 eV and 7.4 at 5.6 eV.", "The mean index rises by 0.4021 from 656 to 486 nm, for an Abbe number of 5.2, which doesn't count, since the crystal absorbs at or near those wavelengths.", "Sunlight (AM1.5G) offers 13.2 mA/cm² above the band gap of 2.07 eV, of which a film 500 nm thick on a mirror, with no reflection at its front, absorbs 4.5 by direct transitions. With only the radiative loss of a perfect absorber with that gap, a film's efficiency would be 7.2%. With so indirect a gap a real film also absorbs with a phonon's help, as silicon does, and could be far more efficient. That is as uncertain as the absorption near the edge.", "The shift exceeds the gap that it corrects, so the strength of the absorption near the edge is uncertain. Local fields would lower the index and the absorption most for light polarised perpendicular to its layers. In our tests on four layered semiconductors, that index less the one within the layers was 0.2 to 0.6 too high, so a large birefringence may be half the real one, and a small one many times too small or of the wrong sign.", "If this gap lies between the filled and the empty d levels of Co, HSE06 may overstate it, since in pyrite it sets such levels over 1 eV farther apart than GW does (Zhang and Jiang, 2021, Front. Chem. 9, 747972). The onsets would then be too high, and the index too low.", "The remaining notes are on the crystal's structure and ground state.", "The crystal's relaxation moved far from the starting structure.", "At its size, the gap in r²SCAN+rVV10 is typically 20 to 40% too narrow, by our tests, and can be under half the real one."], "on_the_method": {"known_error": "In our test on pyrite, in which so large a shift was set by d levels, this method put the edge of absorption over 1 eV too high."}}, "run_times": {"this_property": ["HSE06 single point with band energies, 2 runs (6 atoms, 128 k-points): 15 s (bands at 2 k-points) and 15 s (bands at 1 k-point) on 16 vCPUs (Intel Xeon).", "r²SCAN+rVV10 single point with independent-particle optics (6 atoms, 144 k-points, 72-point k-mesh for the optics, 73 bands, k·p interpolation between the k-points): 43 s on 4 vCPUs (Intel Xeon).", "r²SCAN+rVV10 single point with independent-particle optics (6 atoms, 144 k-points, 1 k-point for the optics, 20 empty bands): 22 s on 4 vCPUs (Intel Xeon).", "Together these used 12 vCPU-minutes."]}}